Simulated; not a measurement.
{"formula": "LaPdZn3", "space_group": "P6_3/mmc", "property": "optical response and colour of a metal", "method": {"name": "r²SCAN", "program": "dft", "known_error": "In our tests on 21 metals, its reflectance near 633 nm missed the measured one by 4 percentage points in the median, but by 19 to 28 in copper, TiN and AuAl₂, and in an earlier test by 38 in VN."}, "notes": ["The spectrum is that of independent particles, without local fields or spin–orbit coupling. The free electrons' damping isn't calculated, but taken as 0.1 eV. The transitions between bands are smeared by 0.1 eV, and their lifetimes, which would smooth peaks and dips, are left out.", "A reflectance is a flat surface's at normal incidence, and the colour is that of its mirror reflection in daylight. They and ε are means over polarisations. The film is free-standing and has that mean ε, and the sunlight is AM1.5G. The sphere is far smaller than the wavelength, and a value for a range is a mean over photon energy.", "r²SCAN misplaces the f levels of La, so the transitions from or to them are unreliable.", "The lowest plasmon is taken as the first energy at which ε₁ rises through zero with an ε₂ under 2, or under 5 if that zero is sharp. The strongest peak of energy loss can lie far higher. Over 8 eV ε₁ often grazes zero, so the plasmon can be many eV wide, and another zero could have counted. Its energy hasn't been tested against measurement."], "values": {"unscreened_plasma_energy_of_free_electrons_eV": 3.41, "polarisation_of_plasmon_and_onset": "none, as they are those of the mean ε", "lowest_plasmon_eV": 12.15, "interband_onset_eV": null, "reflectance_percent": {"450 nm": 56, "550 nm": 58, "633 nm": 62, "650 nm": 61}, "permittivity_at_633_nm": {"ε1": -7.4, "ε2": 19}, "interband_ε2": {"0.5 eV": 63, "0.75 eV": 55, "1 eV": 47, "1.25 eV": 40, "1.5 eV": 27, "2 eV": 18, "3 eV": 7.3, "5 eV": 6.9}, "plasmonic_quality_−ε1/ε2_at_633_nm": 0.4, "colour_CIELAB": {"L*": 81, "a*": 0, "b*": 4, "C*": 4}, "sunlight_absorbed_by_an_opaque_piece_percent": 37, "daylight_through_a_10_nm_film_percent": 28, "width_of_hyperbolic_range_eV": 0.0, "absorption_of_a_small_sphere_in_water_um2_per_um3": {"400 to 700 nm": 23, "700 to 1350 nm": 4.5}, "mean_interband_ε2_from_800_to_2500_nm": 46}, "structure": {"cell": {"a": 6.36, "c": 5.547}, "sites": [["La", "2c", "1/3", "2/3", 0.25], ["Pd", "2a", 0, 0, 0], ["Zn", "6h", 0.8066, 0.6132, 0.25]], "relaxed_in": "r²SCAN", "starting_structure": "a calculated one from the Alexandria database"}, "ground_state": {"method": "r²SCAN", "program": "dft", "energy_above_hull_meV_per_atom": 89, "magnetic_order": "none"}, "notes_on_the_results": {"notes": ["The mean ε₁ first rises through zero at 3.36 eV, but with an ε₂ of 8.5 that is too damped to count as a plasmon. The lowest zero that is sharp, or has little loss, is the plasmon at 12.15 eV.", "The mean ε₂ of the transitions between bands is already over 1 at 0.3 eV, the lowest energy that is looked at, so no onset is given. A clear window, in which it stays under 1 just above the plasmon, is looked for only where the plasmon lies under 5 eV.", "At 633 nm, depending on the polarisation, it reflects 62% across c and 60% along c, a contrast of 2 points.", "Between 0.5 and 5 eV, a small sphere of it in water absorbs with its most prominent peak at 2.97 eV, where its cross-section for each volume is 42 μm² per μm³ and ε is −2.8 + 7.2i for the polarisation that absorbs most. By 5 eV that cross-section has risen further, to 74. The sphere's plasmon needs ε₁ near −3.5 and a small ε₂.", "From 3.18 eV to 3.83 eV, ε₁ is negative for one polarisation and positive for another, and that is the widest of several such stretches. But to count as hyperbolic it has to be larger in size than ε₂ in both, and no such range is 0.05 eV wide. Within that stretch it comes nearest at 3.49 eV, where ε is −1.4 + 8.9i across c and 1.5 + 9.6i along c."]}, "run_times": {"this_property": ["r²SCAN single point with independent-particle optics (10 atoms, 392 k-points, 157 bands, k·p interpolation between the k-points): 2.4 min on 4 vCPUs (Intel Xeon)."]}}